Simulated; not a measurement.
{"formula": "Co2MnTi3(PO4)6", "space_group": "P1", "property": "band gap", "method": {"name": "HSE06, without phonons or spin–orbit coupling", "program": "dft", "known_error": "In our tests on 44 magnetic insulators of 3d metals, HSE06 missed the measured gap, mostly an edge of absorption, by 0.7 eV on average, and was usually too wide."}, "notes": ["Whether the gap is direct is judged in the zone of the magnetic cell, which is twice as large as the crystal's primitive cell and folds its bands.", "The remaining notes are on the crystal's structure and ground state.", "r²SCAN+U can choose the wrong magnetic order, or give one to a crystal that really has none.", "With a U, an order of the d orbitals can distort a crystal far more than it really does."], "caution": "The crystal's structure or ground state is in some doubt; see the notes after the results.", "values": {"band_gap_eV": 2.14, "gap_type": "indirect, but nearly direct", "least_direct_gap_eV": 2.16, "sizes_of_the_largest_moments_within_atomic_spheres_μB": {"Mn": 4.14, "Co": 2.7}}, "structure": {"cell": {"a": 8.459, "b": 8.462, "c": 8.462, "alpha": 61.05, "beta": 61.16, "gamma": 61.14}, "sites": [["Co", "1a", 0, 0, 0], ["Co", "1a", 0.5, 0.4993, 0.4979], ["Mn", "1a", 0.1427, 0.1432, 0.1393], ["Ti", "1a", 0.3508, 0.3528, 0.3496], ["Ti", "1a", 0.644, 0.645, 0.6418], ["Ti", "1a", 0.8548, 0.8555, 0.8533], ["P", "1a", 0.0444, 0.4588, 0.7396], ["P", "1a", 0.2443, 0.9481, 0.5457], ["P", "1a", 0.4566, 0.743, 0.0416], ["P", "1a", 0.5473, 0.2454, 0.9457], ["P", "1a", 0.7419, 0.0455, 0.4547], ["P", "1a", 0.9463, 0.5468, 0.2429], ["O", "1a", 0.0008, 0.62, 0.8071], ["O", "1a", 0.0402, 0.2684, 0.8939], ["O", "1a", 0.0844, 0.9426, 0.7424], ["O", "1a", 0.1151, 0.4923, 0.3073], ["O", "1a", 0.1833, 0.9711, 0.3962], ["O", "1a", 0.2422, 0.4437, 0.581], ["O", "1a", 0.2667, 0.8985, 0.0364], ["O", "1a", 0.3087, 0.1167, 0.4918], ["O", "1a", 0.3983, 0.1855, 0.966], ["O", "1a", 0.4056, 0.7518, 0.5766], ["O", "1a", 0.4395, 0.5851, 0.2396], ["O", "1a", 0.492, 0.3094, 0.1148], ["O", "1a", 0.5244, 0.6553, 0.8889], ["O", "1a", 0.5796, 0.4068, 0.7499], ["O", "1a", 0.5841, 0.2437, 0.4387], ["O", "1a", 0.6183, 0.8099, 0.9985], ["O", "1a", 0.6537, 0.8932, 0.5215], ["O", "1a", 0.7433, 0.0846, 0.9421], ["O", "1a", 0.7506, 0.5777, 0.4047], ["O", "1a", 0.809, 0.001, 0.6166], ["O", "1a", 0.8918, 0.5276, 0.6509], ["O", "1a", 0.8964, 0.0419, 0.2642], ["O", "1a", 0.9414, 0.7434, 0.0828], ["O", "1a", 0.9675, 0.398, 0.1825]], "relaxed_in": "r²SCAN+U (U = 2.3 eV on Co, 1.7 eV on Mn and 1.4 eV on Ti)", "starting_structure": "a calculated one from the Materials Project"}, "ground_state": {"method": "r²SCAN+U", "program": "dft", "energy_above_hull_meV_per_atom": 29, "band_gap_eV": 1.17, "magnetic_order": "antiferromagnetic"}, "notes_on_the_results": {"notes": ["The remaining notes are on the crystal's structure and ground state.", "The crystal's structure is within 0.1 Å of space group R3.", "The crystal's relaxation began in space group R3 with 36 atoms in the primitive cell, and didn't keep that symmetry."]}, "run_times": {"this_property": ["HSE06 single point with band energies (72 atoms, 4 k-points, bands at 5 k-points, spin-polarised): 4.0 min on 32 vCPUs (AMD EPYC)."]}}